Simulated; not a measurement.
{"guest": "Sn", "face": "RhAl(110)", "about": "Sn in place of Al, from the face inwards. That bears on whether it gathers at the face of a growing film of RhAl, or is buried in it. The face was cut from the crystal with a = 2.99 Å, with Al and Rh outermost.", "method": "Plane-wave PAW DFT in VASP 6.6.1, with its usual datasets at 450 eV. rev-vdW-DF2 made the structures, from the proposals of the learned potential PET-MAD. RPBE, BEEF-vdW and r²SCAN+rVV10 are single points on those, with all lengths scaled to each one's own lattice. The face is an ideal one, in a small cell with no other defect, and energies are electronic unless they say otherwise. The slab is Al36Rh36, 10.7 Å thick with its lowest 24 atoms held, in a cell of 0.76 nm² by 24.1 Å. Its k-mesh is 3×3 for structures and 4×4 shifted for energies, which are extrapolated from a Gaussian smearing of 0.2 eV, and have a dipole correction. The slab's runs have no spin, and each state was tested for a magnet from one start in rev-vdW-DF2. Against rev-vdW-DF2's, lengths are +1.1% in RPBE, +0.7% in BEEF-vdW, -0.5% in r²SCAN+rVV10. The guest is counted from solid α-Sn, and the atom that it replaces from solid Al, which needn't be in equilibrium with this compound.", "search": "One Al atom was replaced in each of 3 of its planes. At each site, PET-MAD relaxed 32 starts up to 1.5 Å off the site, and DFT the lowest one or two that stayed within 2.4 Å of it and left the other atoms on theirs. Any structure in which whole planes of the film had slid was set aside, even if lower, since these values are for the unfaulted film. The guest may be lower between the atoms, on top of the face, or where a neighbour has filled the site, none of which is sought here, and nor is any barrier.", "known_errors": ["Our check against measurements, mostly quoted ones, had only lone atoms in pure metals, with no halogen and only two on a lattice site. It added the interstitials' zero-point energies. For the deepest H's energy against the enthalpy of solution in the bulk, in 14 cases (H), rev-vdW-DF2 was off by a mean 0.11 eV (24% of their mean size), and by 21% in the changes between them, which met our mark. The first figure is 42% in RPBE, 52% in BEEF-vdW and 23% in r²SCAN+rVV10. For the face's state against the deepest, beside the enthalpy of segregation, in 15 cases (C, S, Si and H), rev-vdW-DF2 was off by a mean 0.29 eV (23% of their mean size), and by 56% in the changes between them, which missed our mark. The first figure is 25% in RPBE, 25% in BEEF-vdW and 30% in r²SCAN+rVV10. Those on a lattice site were off by 0.70 eV (50%) and 0.75 eV (79%), against measurements that we had marked beforehand as weak.", "In random samples, the differences between a case's states and tops moved by a mean 0.01 eV (1% of their mean size) and at most 0.10 eV, in 174 cases, with two more k-points each way in rev-vdW-DF2. Lone atoms' formation energies then moved by a mean 0.01 eV (1% of their mean size) and at most 0.14 eV, in 171 cases. The Bader charges' grid wasn't tested.", "Our DFT code, a second code with its own datasets, differed on the energies between states and tops by a mean 0.02 eV (1% of their mean size) and at most 0.14 eV, in 122 cases, and in r²SCAN+rVV10 by a mean 0.02 eV (1% of their mean size) and at most 0.15 eV, in 122 cases. It didn't repeat the formation energies.", "On lattice sites, a larger slab moved those differences in rev-vdW-DF2 by a mean 0.11 eV (13% of their mean size) and at most 0.53 eV, in 18 cases, and the formation energies by a mean 0.09 eV (5% of their mean size) and at most 0.59 eV, in 20 cases.", "Between the atoms, a larger slab moved those differences in rev-vdW-DF2 by a mean 0.08 eV (4% of their mean size) and at most 0.37 eV, in 9 cases, and the formation energies by a mean 0.05 eV (4% of their mean size) and at most 0.20 eV, in 9 cases.", "With three times the starts, on the same potential, 1 of 119 states and 1 of 15 tops were new or over 0.05 eV lower."], "sites": [{"site_under_the_outermost_atoms_Å": 0.0, "the_guest_lies": "in the site", "formation_energy_eV": {"rev-vdW-DF2": -0.03, "RPBE": 0.03, "BEEF-vdW": -0.02, "r²SCAN+rVV10": -0.04, "range": "0.07 eV, of values near zero", "signs": "too near zero to tell"}, "energy_over_that_at_4.3_Å_eV": {"rev-vdW-DF2": -2.15, "RPBE": -2.13, "BEEF-vdW": -2.16, "r²SCAN+rVV10": -2.26, "range": "0.13 eV, 6% of their mean size", "signs": "agree"}, "in_rev-vdW-DF2": {"move_off_the_site_Å": 0.51, "height_over_the_clean_face's_outermost_atoms_Å": 0.51, "nearest_neighbours_Å": {"Rh": [2.7, 2.7, 2.71, 2.71, 3.15, 3.15], "Al": [3.05, 3.05]}, "bader_charge_e": 0.41, "largest_move_of_a_film_atom_Å": 0.05, "it_and_its_neighbours_Å": "Sn 0.00 0.00 0.51; Rh 2.52 -0.69 -0.19; Rh -2.52 0.69 -0.19; Rh 1.54 2.12 -0.19; Rh -1.54 -2.12 -0.19; Al 1.00 -2.82 -0.04; Al -1.00 2.82 -0.04; Rh 0.49 -1.41 -2.26; Rh -0.49 1.41 -2.26"}}, {"site_under_the_outermost_atoms_Å": 2.2, "the_guest_lies": "in the site", "formation_energy_eV": {"rev-vdW-DF2": 1.85, "RPBE": 1.92, "BEEF-vdW": 1.9, "r²SCAN+rVV10": 1.96, "range": "0.11 eV, 6% of their mean size", "signs": "agree"}, "energy_over_that_at_4.3_Å_eV": {"rev-vdW-DF2": -0.27, "RPBE": -0.24, "BEEF-vdW": -0.24, "r²SCAN+rVV10": -0.26, "range": "0.03 eV, 12% of their mean size", "signs": "agree"}, "in_rev-vdW-DF2": {"move_off_the_site_Å": 0.05, "height_over_the_clean_face's_outermost_atoms_Å": -2.13, "nearest_neighbours_Å": {"Rh": [2.57, 2.57, 2.64, 2.64, 2.64, 2.64, 2.69, 2.69], "Al": [3.03, 3.03, 3.06, 3.06, 3.11, 3.11]}, "bader_charge_e": 0.72, "largest_move_of_a_film_atom_Å": 0.14, "it_and_its_neighbours_Å": "Sn 0.00 0.00 -2.13; Rh 0.52 -1.46 -0.08; Rh -0.52 1.46 -0.08; Rh -1.51 -2.16 -2.24; Rh 1.51 2.16 -2.24; Rh -2.53 0.72 -2.24; Rh 2.53 -0.72 -2.24; Rh -0.51 1.43 -4.35; Rh 0.51 -1.43 -4.35; Al 1.01 -2.85 -2.14; Al -1.01 2.85 -2.14; Al 2.02 0.71 -4.32; Al -2.02 -0.71 -4.32; Al -2.01 -0.71 0.14; Al 2.01 0.71 0.14"}}, {"site_under_the_outermost_atoms_Å": 4.3, "the_guest_lies": "in the site", "formation_energy_eV": {"rev-vdW-DF2": 2.11, "RPBE": 2.16, "BEEF-vdW": 2.14, "r²SCAN+rVV10": 2.22, "range": "0.11 eV, 5% of their mean size", "signs": "agree"}, "in_rev-vdW-DF2": {"move_off_the_site_Å": 0.03, "height_over_the_clean_face's_outermost_atoms_Å": -4.28, "nearest_neighbours_Å": {"Rh": [2.61, 2.61, 2.63, 2.63, 2.64, 2.64, 2.65, 2.65], "Al": [3.03, 3.03, 3.05, 3.05, 3.05, 3.05]}, "bader_charge_e": 0.69, "largest_move_of_a_film_atom_Å": 0.1, "it_and_its_neighbours_Å": "Sn 0.00 0.00 -4.28; Rh -0.51 1.44 -2.17; Rh 0.51 -1.44 -2.17; Rh 1.52 2.15 -4.31; Rh -1.52 -2.15 -4.31; Rh -2.53 0.72 -4.31; Rh 2.53 -0.72 -4.31; Rh 0.51 -1.43 -6.45; Rh -0.51 1.43 -6.45; Al -1.01 2.85 -4.28; Al 1.01 -2.85 -4.28; Al 2.02 0.71 -2.10; Al 2.02 0.71 -6.46; Al -2.02 -0.71 -2.10; Al -2.02 -0.71 -6.46"}}], "run_times": ["rev-vdW-DF2 single points on a crystal at several volumes in VASP, 3 runs (1 to 2 atoms): 364 to 444 s each on 16 vCPUs (AMD EPYC).", "RPBE single points on a crystal at several volumes in VASP, 3 runs (1 to 2 atoms): 19 to 39 s each on 16 vCPUs (AMD EPYC, Intel Xeon).", "BEEF-vdW single points on a crystal at several volumes in VASP, 3 runs (1 to 2 atoms): 347 to 406 s each on 16 vCPUs (AMD EPYC, Intel Xeon).", "r²SCAN+rVV10 single points on a crystal at several volumes in VASP, 3 runs (1 to 2 atoms): 100 to 303 s each on 16 vCPUs (AMD EPYC).", "a search with the learned potential PET-MAD, 4 runs (72 atoms): 47 to 81 s each on 16 vCPUs (AMD EPYC).", "rev-vdW-DF2 relaxation of a slab in VASP, with the learned potential PET-MAD choosing the steps, 5 runs (72 atoms): 555 to 1,335 s each on 16 vCPUs (AMD EPYC).", "rev-vdW-DF2 single point on a slab in VASP, with Bader's charges by critic2, 4 runs (72 atoms): 408 to 690 s each on 16 vCPUs (AMD EPYC).", "RPBE, BEEF-vdW and r²SCAN+rVV10 single points on a slab in VASP, 4 runs (72 atoms): 3,305 to 4,505 s each on 16 vCPUs (AMD EPYC, Intel Xeon).", "rev-vdW-DF2 test for spin in VASP, 4 runs (72 atoms): 5,703 to 9,857 s each on 16 vCPUs (AMD EPYC, Intel Xeon)."]}